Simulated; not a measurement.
{"formula": "MgTiO(BO3)", "space_group": "P2_1/c", "property": "infrared spectrum", "method": {"name": "r²SCAN+U (U = 1.4 eV on Ti), from the harmonic vibrations at Γ and the Born charges, with those charges from Berry phases, and with the electronic permittivity in HSE06", "program": "dft", "known_error": "In our tests of r²SCAN on 200 measured infrared and Raman lines of 41 crystals, half of the frequencies were within 1.6% and nine in ten within 7%, soft ones worst, but no intensity was compared with a measurement; none of those tests was on a magnet."}, "notes": ["In our tests HSE06's electronic permittivity was 5% below the measured one in MnO, and 7 to 25% below PBEsol+U's in four oxides.", "By symmetry, the optical modes are 21Ag + 21Bg, seen in Raman spectra alone; and 20Au + 19Bu, seen in infrared spectra alone.", "Only a few kinds of bond are examined in naming a mode's motion, so it may also stretch others.", "The magnetic order has less symmetry than the atoms, and the modes are averaged over its domains, so any splitting that it causes is left out.", "The lines are at their harmonic, transverse frequencies. Stability away from Γ wasn't calculated. Intensities are areas, averaged over directions and for a mole of the formula as it's written. A relative one has the largest as 100, and is null where symmetry forbids the line. Brackets give the direction of the field that is absorbed. Only the main shares of the kinetic energy are given.", "The remaining notes are on the crystal's structure and ground state.", "r²SCAN+U can choose the wrong magnetic order, or give one to a crystal that really has none.", "A U can give moments to a compound with one d electron that really has none, as it does the metal SrVO₃, and VO₂, whose ions really pair.", "With a U, an order of the d orbitals can distort a crystal far more than it really does."], "caution": "Some of these results are doubtful; see the notes after them.", "values": {"infrared_active_lines": 39, "strongest_line_cm-1": 1145, "its_intensity_km_per_mol": 1303, "total_intensity_km_per_mol": 6084, "highest_polar_longitudinal_frequency_cm-1": 1468, "lines": [{"frequency_cm-1": 89, "symmetry": "Au (∥ b)", "relative_intensity": 0, "raman_active": false, "kinetic_energy": "O 46%, Ti 35%, Mg 16%"}, {"frequency_cm-1": 116, "symmetry": "Ag", "relative_intensity": null, "raman_active": true, "kinetic_energy": "O 57%, Ti 25%"}, {"frequency_cm-1": 120, "symmetry": "Au (∥ b)", "relative_intensity": 0, "raman_active": false, "kinetic_energy": "O 43%, Ti 35%, Mg 22%"}, {"frequency_cm-1": 122, "symmetry": "Bg", "relative_intensity": null, "raman_active": true, "kinetic_energy": "O 45%, Ti 30%, Mg 24%"}, {"frequency_cm-1": 153, "symmetry": "Bu (⊥ b)", "relative_intensity": 3, "raman_active": false, "kinetic_energy": "O 51%, Mg 25%, Ti 23%"}, {"frequency_cm-1": 157, "symmetry": "Bu (⊥ b)", "relative_intensity": 0, "raman_active": false, "kinetic_energy": "Ti 54%, O 37%"}, {"frequency_cm-1": 165, "symmetry": "Ag", "relative_intensity": null, "raman_active": true, "kinetic_energy": "Ti 53%, O 25%, Mg 17%"}, {"frequency_cm-1": 166, "symmetry": "Bg", "relative_intensity": null, "raman_active": true, "kinetic_energy": "O 39%, Ti 27%, Mg 26%"}, {"frequency_cm-1": 170, "symmetry": "Ag", "relative_intensity": null, "raman_active": true, "kinetic_energy": "Mg 38%, O 33%, Ti 22%"}, {"frequency_cm-1": 177, "symmetry": "Ag", "relative_intensity": null, "raman_active": true, "kinetic_energy": "O 42%, Ti 24%, Mg 23%"}, {"frequency_cm-1": 178, "symmetry": "Au (∥ b)", "relative_intensity": 0, "raman_active": false, "kinetic_energy": "Ti 47%, O 26%, Mg 25%"}, {"frequency_cm-1": 190, "symmetry": "Bu (⊥ b)", "relative_intensity": 10, "raman_active": false, "kinetic_energy": "O 79%"}, {"frequency_cm-1": 198, "symmetry": "Bg", "relative_intensity": null, "raman_active": true, "kinetic_energy": "Ti 58%, O 23%, Mg 18%"}, {"frequency_cm-1": 199, "symmetry": "Au (∥ b)", "relative_intensity": 0, "raman_active": false, "kinetic_energy": "O 84%"}, {"frequency_cm-1": 207, "symmetry": "Ag", "relative_intensity": null, "raman_active": true, "kinetic_energy": "O 52%, Mg 27%"}, {"frequency_cm-1": 209, "symmetry": "Bu (⊥ b)", "relative_intensity": 12, "raman_active": false, "kinetic_energy": "O 74%, Ti 20%"}, {"frequency_cm-1": 211, "symmetry": "Bg", "relative_intensity": null, "raman_active": true, "kinetic_energy": "O 87%", "motion": "turns BO₃ groups"}, {"frequency_cm-1": 215, "symmetry": "Au (∥ b)", "relative_intensity": 0, "raman_active": false, "kinetic_energy": "O 78%"}, {"frequency_cm-1": 216, "symmetry": "Ag", "relative_intensity": null, "raman_active": true, "kinetic_energy": "O 61%, Ti 27%"}, {"frequency_cm-1": 231, "symmetry": "Au (∥ b)", "relative_intensity": 2, "raman_active": false, "kinetic_energy": "O 49%, Mg 24%, Ti 21%"}, {"frequency_cm-1": 245, "symmetry": "Bu (⊥ b)", "relative_intensity": 7, "raman_active": false, "kinetic_energy": "O 77%"}, {"frequency_cm-1": 250, "symmetry": "Bg", "relative_intensity": null, "raman_active": true, "kinetic_energy": "O 58%, Mg 21%"}, {"frequency_cm-1": 261, "symmetry": "Au (∥ b)", "relative_intensity": 0, "raman_active": false, "kinetic_energy": "O 56%, Ti 23%, Mg 20%"}, {"frequency_cm-1": 280, "symmetry": "Bg", "relative_intensity": null, "raman_active": true, "kinetic_energy": "O 62%, Ti 32%", "motion": "stretches Ti–O"}, {"frequency_cm-1": 284, "symmetry": "Ag", "relative_intensity": null, "raman_active": true, "kinetic_energy": "O 62%, Ti 20%"}, {"frequency_cm-1": 287, "symmetry": "Ag", "relative_intensity": null, "raman_active": true, "kinetic_energy": "O 69%"}, {"frequency_cm-1": 297, "symmetry": "Bu (⊥ b)", "relative_intensity": 0, "raman_active": false, "kinetic_energy": "Mg 62%, Ti 22%", "motion": "stretches Mg–O"}, {"frequency_cm-1": 300, "symmetry": "Bg", "relative_intensity": null, "raman_active": true, "kinetic_energy": "Ti 52%, O 36%"}, {"frequency_cm-1": 316, "symmetry": "Bg", "relative_intensity": null, "raman_active": true, "kinetic_energy": "O 55%, Mg 38%"}, {"frequency_cm-1": 322, "symmetry": "Bu (⊥ b)", "relative_intensity": 7, "raman_active": false, "kinetic_energy": "O 63%, Mg 18%, Ti 17%"}, {"frequency_cm-1": 329, "symmetry": "Ag", "relative_intensity": null, "raman_active": true, "kinetic_energy": "O 58%, Mg 32%", "motion": "stretches Mg–O and Ti–O"}, {"frequency_cm-1": 331, "symmetry": "Bg", "relative_intensity": null, "raman_active": true, "kinetic_energy": "Mg 50%, O 38%"}, {"frequency_cm-1": 345, "symmetry": "Au (∥ b)", "relative_intensity": 3, "raman_active": false, "kinetic_energy": "O 84%"}, {"frequency_cm-1": 348, "symmetry": "Au (∥ b)", "relative_intensity": 0, "raman_active": false, "kinetic_energy": "O 69%, Ti 28%", "motion": "stretches Ti–O"}, {"frequency_cm-1": 349, "symmetry": "Bu (⊥ b)", "relative_intensity": 27, "raman_active": false, "kinetic_energy": "O 48%, Mg 38%", "motion": "stretches Mg–O and Ti–O"}, {"frequency_cm-1": 357, "symmetry": "Bu (⊥ b)", "relative_intensity": 60, "raman_active": false, "kinetic_energy": "O 59%, Mg 24%", "motion": "stretches Ti–O"}, {"frequency_cm-1": 363, "symmetry": "Au (∥ b)", "relative_intensity": 7, "raman_active": false, "kinetic_energy": "Mg 72%", "motion": "stretches Mg–O"}, {"frequency_cm-1": 372, "symmetry": "Ag", "relative_intensity": null, "raman_active": true, "kinetic_energy": "O 67%, Mg 22%", "motion": "stretches Ti–O and Mg–O"}, {"frequency_cm-1": 377, "symmetry": "Bg", "relative_intensity": null, "raman_active": true, "kinetic_energy": "O 59%, Ti 19%"}, {"frequency_cm-1": 381, "symmetry": "Au (∥ b)", "relative_intensity": 54, "raman_active": false, "kinetic_energy": "O 46%, Mg 38%", "motion": "stretches Mg–O"}, {"frequency_cm-1": 389, "symmetry": "Bg", "relative_intensity": null, "raman_active": true, "kinetic_energy": "O 68%, Mg 21%"}, {"frequency_cm-1": 394, "symmetry": "Ag", "relative_intensity": null, "raman_active": true, "kinetic_energy": "O 61%, Mg 22%", "motion": "stretches Ti–O and Mg–O"}, {"frequency_cm-1": 400, "symmetry": "Bu (⊥ b)", "relative_intensity": 17, "raman_active": false, "kinetic_energy": "O 57%, Mg 25%"}, {"frequency_cm-1": 407, "symmetry": "Au (∥ b)", "relative_intensity": 0, "raman_active": false, "kinetic_energy": "O 51%, Mg 44%", "motion": "stretches Mg–O"}, {"frequency_cm-1": 409, "symmetry": "Bu (⊥ b)", "relative_intensity": 2, "raman_active": false, "kinetic_energy": "O 53%, Mg 40%", "motion": "stretches Mg–O"}, {"frequency_cm-1": 411, "symmetry": "Ag", "relative_intensity": null, "raman_active": true, "kinetic_energy": "O 59%, Mg 34%", "motion": "stretches Mg–O"}, {"frequency_cm-1": 413, "symmetry": "Bg", "relative_intensity": null, "raman_active": true, "kinetic_energy": "O 52%, Mg 41%", "motion": "stretches Mg–O"}, {"frequency_cm-1": 425, "symmetry": "Ag", "relative_intensity": null, "raman_active": true, "kinetic_energy": "O 62%, Ti 21%, Mg 16%", "motion": "stretches Ti–O and Mg–O"}, {"frequency_cm-1": 442, "symmetry": "Bg", "relative_intensity": null, "raman_active": true, "kinetic_energy": "O 93%", "motion": "stretches Ti–O"}, {"frequency_cm-1": 460, "symmetry": "Ag", "relative_intensity": null, "raman_active": true, "kinetic_energy": "O 49%, Ti 41%", "motion": "stretches Ti–O"}, {"frequency_cm-1": 477, "symmetry": "Bg", "relative_intensity": null, "raman_active": true, "kinetic_energy": "O 40%, Ti 31%, Mg 19%"}, {"frequency_cm-1": 497, "symmetry": "Bu (⊥ b)", "relative_intensity": 25, "raman_active": false, "kinetic_energy": "O 79%, Ti 16%", "motion": "stretches Ti–O"}, {"frequency_cm-1": 503, "symmetry": "Au (∥ b)", "relative_intensity": 7, "raman_active": false, "kinetic_energy": "O 79%", "motion": "stretches Ti–O"}, {"frequency_cm-1": 533, "symmetry": "Au (∥ b)", "relative_intensity": 5, "raman_active": false, "kinetic_energy": "O 80%, Ti 16%", "motion": "stretches Ti–O and Mg–O"}, {"frequency_cm-1": 573, "symmetry": "Ag", "relative_intensity": null, "raman_active": true, "kinetic_energy": "O 97%", "motion": "stretches Mg–O and Ti–O"}, {"frequency_cm-1": 574, "symmetry": "Bg", "relative_intensity": null, "raman_active": true, "kinetic_energy": "O 91%", "motion": "stretches Mg–O and Ti–O"}, {"frequency_cm-1": 583, "symmetry": "Bu (⊥ b)", "relative_intensity": 2, "raman_active": false, "kinetic_energy": "O 72%, Ti 16%", "motion": "stretches Ti–O"}, {"frequency_cm-1": 620, "symmetry": "Au (∥ b)", "relative_intensity": 0, "raman_active": false, "kinetic_energy": "O 89%", "motion": "bends BO₃ groups"}, {"frequency_cm-1": 622, "symmetry": "Bu (⊥ b)", "relative_intensity": 0, "raman_active": false, "kinetic_energy": "O 90%", "motion": "bends BO₃ groups"}, {"frequency_cm-1": 627, "symmetry": "Ag", "relative_intensity": null, "raman_active": true, "kinetic_energy": "O 90%", "motion": "bends BO₃ groups"}, {"frequency_cm-1": 632, "symmetry": "Bg", "relative_intensity": null, "raman_active": true, "kinetic_energy": "O 90%", "motion": "bends BO₃ groups"}, {"frequency_cm-1": 647, "symmetry": "Bu (⊥ b)", "relative_intensity": 0, "raman_active": false, "kinetic_energy": "O 85%", "motion": "bends BO₃ groups"}, {"frequency_cm-1": 649, "symmetry": "Ag", "relative_intensity": null, "raman_active": true, "kinetic_energy": "O 86%", "motion": "bends BO₃ groups"}, {"frequency_cm-1": 650, "symmetry": "Au (∥ b)", "relative_intensity": 0, "raman_active": false, "kinetic_energy": "O 88%", "motion": "bends BO₃ groups"}, {"frequency_cm-1": 652, "symmetry": "Bg", "relative_intensity": null, "raman_active": true, "kinetic_energy": "O 88%", "motion": "bends BO₃ groups"}, {"frequency_cm-1": 724, "symmetry": "Bu (⊥ b)", "relative_intensity": 21, "raman_active": false, "kinetic_energy": "B 77%, O 23%", "motion": "bends BO₃ groups"}, {"frequency_cm-1": 725, "symmetry": "Au (∥ b)", "relative_intensity": 0, "raman_active": false, "kinetic_energy": "B 77%, O 23%", "motion": "bends BO₃ groups"}, {"frequency_cm-1": 725, "symmetry": "Ag", "relative_intensity": null, "raman_active": true, "kinetic_energy": "B 77%, O 23%", "motion": "bends BO₃ groups"}, {"frequency_cm-1": 726, "symmetry": "Bg", "relative_intensity": null, "raman_active": true, "kinetic_energy": "B 76%, O 24%", "motion": "bends BO₃ groups"}, {"frequency_cm-1": 939, "symmetry": "Au (∥ b)", "relative_intensity": 3, "raman_active": false, "kinetic_energy": "O 95%", "motion": "stretches B–O symmetrically"}, {"frequency_cm-1": 942, "symmetry": "Bu (⊥ b)", "relative_intensity": 0, "raman_active": false, "kinetic_energy": "O 97%", "motion": "stretches B–O symmetrically"}, {"frequency_cm-1": 946, "symmetry": "Bg", "relative_intensity": null, "raman_active": true, "kinetic_energy": "O 96%", "motion": "stretches B–O symmetrically"}, {"frequency_cm-1": 951, "symmetry": "Ag", "relative_intensity": null, "raman_active": true, "kinetic_energy": "O 97%", "motion": "stretches B–O symmetrically"}, {"frequency_cm-1": 1145, "symmetry": "Ag", "relative_intensity": null, "raman_active": true, "kinetic_energy": "B 75%, O 24%", "motion": "stretches B–O antisymmetrically"}, {"frequency_cm-1": 1145, "symmetry": "Bu (⊥ b)", "relative_intensity": 100, "raman_active": false, "kinetic_energy": "B 77%, O 23%", "motion": "stretches B–O antisymmetrically"}, {"frequency_cm-1": 1242, "symmetry": "Au (∥ b)", "relative_intensity": 0, "raman_active": false, "kinetic_energy": "B 72%, O 27%", "motion": "stretches B–O antisymmetrically"}, {"frequency_cm-1": 1261, "symmetry": "Bg", "relative_intensity": null, "raman_active": true, "kinetic_energy": "B 71%, O 28%", "motion": "stretches B–O antisymmetrically"}, {"frequency_cm-1": 1367, "symmetry": "Au (∥ b)", "relative_intensity": 89, "raman_active": false, "kinetic_energy": "B 70%, O 30%", "motion": "stretches B–O antisymmetrically"}, {"frequency_cm-1": 1393, "symmetry": "Ag", "relative_intensity": null, "raman_active": true, "kinetic_energy": "B 72%, O 27%", "motion": "stretches B–O antisymmetrically"}, {"frequency_cm-1": 1421, "symmetry": "Bu (⊥ b)", "relative_intensity": 0, "raman_active": false, "kinetic_energy": "B 68%, O 31%", "motion": "stretches B–O antisymmetrically"}, {"frequency_cm-1": 1424, "symmetry": "Bg", "relative_intensity": null, "raman_active": true, "kinetic_energy": "B 70%, O 29%", "motion": "stretches B–O antisymmetrically"}]}, "structure": {"cell": {"a": 3.14, "b": 9.323, "c": 9.982, "beta": 108.22}, "sites": [["Mg", "4e", 0.0642, 0.0982, 0.3093], ["Ti", "4e", 0.3139, 0.6222, 0.569], ["B", "4e", 0.3801, 0.1667, 0.6258], ["O", "4e", 0.1308, 0.0001, 0.8856], ["O", "4e", 0.2555, 0.2349, 0.4931], ["O", "4e", 0.3789, 0.0233, 0.6337], ["O", "4e", 0.4957, 0.7489, 0.2529]], "relaxed_in": "r²SCAN+U (U = 1.4 eV on Ti)", "starting_structure": "a calculated one from the Open Quantum Materials Database"}, "ground_state": {"method": "r²SCAN+U", "program": "dft", "energy_above_hull_meV_per_atom": 0, "magnetic_order": "antiferromagnetic"}, "notes_on_the_results": {"notes": ["The second strongest line, at 1367 cm⁻¹, is 89% as strong as the strongest, so a small error could make them change places.", "The Born charges, as means over directions and each element's atoms, are 2.22 for Mg, 3.47 for Ti, 2.15 for B and −1.96 for O. A line's dipole needn't follow from the mean Born charges, since their principal values run from 2.52 to 4.63 for Ti, from 0.71 to 3.31 for B and from −3.24 to −1.26 for O.", "The remaining notes are on the crystal's structure and ground state.", "The crystal's relaxation began in space group Pnma with 28 atoms in the primitive cell, and didn't keep that symmetry."]}, "run_times": {"this_property": ["r²SCAN+U finite-difference Γ-point phonons with their ground state (56 atoms, 24 k-points, spin-polarised): 1.7 h on 16 vCPUs (Intel Xeon).", "r²SCAN+U single point with Berry-phase polarisation, 85 runs (56 atoms, 75 k-points, spin-polarised): 76 s to 7.0 min each on 16 vCPUs, summing to 5.2 h.", "HSE06 single point (56 atoms, 10 k-points, spin-polarised): 60 min on 16 vCPUs (Intel Xeon).", "HSE06 DFPT permittivity and Born charges with their ground state (56 atoms, 10 k-points, further k-points of its own for the field's response, spin-polarised): 31 min on 32 vCPUs (Intel Xeon).", "Together these used 143 vCPU-hours."]}}